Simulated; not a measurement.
{"formula": "LiPbVO4", "space_group": "P2_1/m", "property": "effective masses", "method": {"name": "r²SCAN+rVV10 without spin–orbit coupling or phonons, as the bare bands' conductivity masses, averaged over each edge's carriers at 300 K", "program": "The DFT code and BoltzTraP2 26.3.1"}, "notes": ["The layers lie in the ab plane.", "By the lengths of its bonds it only just counts as layered, so the mass within its layers needn't be that of separate sheets.", "A carrier's mass is the harmonic mean over directions.", "The distance to the next band is the least at one k-point, among the states within 0.1 eV of the edge.", "Spin–orbit coupling on its heavy atoms can change the masses markedly.", "Coordinates of k are in the reciprocal axes of the conventional cell.", "The remaining notes are on the crystal's structure and ground state.", "In a chromate or an alkali metal's vanadate, the gap in r²SCAN+rVV10 can be too wide, as four were by 15 to 23% in our tests.", "With spin–orbit coupling a gap in r²SCAN+rVV10 is usually too narrow, so it needn't be nearer the real one than the gap without."], "caution": "Some of these results are doubtful; see the notes after them.", "values": {"electron_mass_mₑ": 2.0, "electron_masses_by_direction_mₑ": {"along b": 1.2, "along [101]": 1.6, "at 19° from [10−1]": 35}, "electron_mass_within_layers_mₑ": 2.1, "electron_density_of_states_mass_mₑ": 2.8, "effective_density_of_conduction_states_at_300_K_per_cm3": 1.2e+20, "conduction_bottom_at": "zone-boundary point k = (0, 0, 0.5)", "distance_to_the_next_conduction_band_eV": 0.09, "hole_mass_mₑ": 3.3, "hole_masses_by_direction_mₑ": {"at 18° from the normal to the ab plane": 2.1, "along b": 3.7, "at 18° from a": 7.0}, "hole_mass_within_layers_mₑ": 4.5, "hole_density_of_states_mass_mₑ": 7.4, "effective_density_of_valence_states_at_300_K_per_cm3": 5.1e+20, "valence_top_at": "Γ", "distance_to_the_next_valence_band_eV": 0.14}, "structure": {"cell": {"a": 5.002, "b": 5.712, "c": 7.009, "beta": 105.11}, "sites": [["Li", "2e", 0.1617, 0.25, 0.1017], ["Pb", "2e", 0.7396, 0.25, 0.4062], ["V", "2e", 0.5651, 0.25, 0.8401], ["O", "2e", 0.235, 0.25, 0.8406], ["O", "2e", 0.7734, 0.25, 0.074], ["O", "4f", 0.3714, 0.5002, 0.2877]], "relaxed_in": "r²SCAN+rVV10", "starting_structure": "a calculated one from the Alexandria database"}, "ground_state": {"method": "r²SCAN+rVV10", "program": "dft", "energy_above_hull_meV_per_atom": 46, "magnetic_order": "none"}, "notes_on_the_results": {"on_the_method": {"known_error": "We have no test on bands as narrow as its holes', whose masses depend strongly on the functional, and whose real carriers often hop as small polarons."}}, "run_times": {"this_property": ["r²SCAN+rVV10 single point with band energies, 5 runs (14 atoms, 48 k-points): from 10 s (bands at 78 k-points) to 21 s (bands at 320 k-points) on 16 vCPUs (Intel Xeon), summing to 74 s.", "r²SCAN+rVV10 single point with band energies, 2 runs (14 atoms, 48 k-points): 9 s (bands at 5 k-points) and 11 s (bands at 1 k-point) on 4 vCPUs (Intel Xeon).", "BoltzTraP2, band interpolation and Boltzmann transport (14 atoms, 6 bands, 590 irreducible k-points): 27 s on 4 vCPUs (AMD EPYC).", "Together these used 23 vCPU-minutes."]}}